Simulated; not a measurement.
{"formula": "CePd2Al3", "space_group": "P6/mmm", "property": "Bader charges", "method": {"name": "r²SCAN, with Bader's analysis of the density", "program": "our DFT code", "known_error": "In our tests on over 100 crystals, our DFT code's and VASP's mean charges of an element differed by 0.01 e in the median, and by about 0.3 e at most, in perchlorates, where our DFT code's match a calculation with all the electrons."}, "notes": ["A Bader charge is not an oxidation state: in a salt it's usually smaller, and in an alloy it also counts how the atoms share the space.", "Our own script averages the atoms' charges, and gives any maximum of the density on a bond between two like atoms of a non-metal or metalloid to those atoms.", "Electrons between the atoms, as in an electride, count as an atom's unless the density has a maximum there.", "The remaining notes are on the crystal's structure and ground state.", "r²SCAN leaves the 4f electron of trivalent Ce at the Fermi level, which can make an insulator a metal. A partly filled 4f shell has several states in r²SCAN, and a calculation can end in one that is up to 0.1 eV per atom above the lowest.", "r²SCAN can give a metal moments that are too large, or that the real one lacks, and can choose the wrong order."], "caution": "The crystal's structure or ground state is in some doubt; see the notes after the results.", "structure": {"cell": {"a": 5.443, "c": 4.237}, "sites": [["Ce", "1a", 0, 0, 0], ["Pd", "2c", "1/3", "2/3", 0], ["Al", "3g", 0.5, 0, 0.5]], "relaxed_in": "r²SCAN", "starting_structure": "a measured one from the Crystallography Open Database"}, "values": {"mean_charges_e": {"Ce": 1.49, "Pd": -2.09, "Al": 0.9}, "mean_basin_volumes_Å3": {"Ce": 20.9, "Pd": 24.8, "Al": 12.7}}, "ground_state": {"method": "r²SCAN", "program": "our DFT code", "energy_above_hull_meV_per_atom": 0, "magnetic_order": "antiferromagnetic"}, "notes_on_the_results": {"notes": ["The remaining notes are on the crystal's structure and ground state.", "One compound that might be among its lowest competing phases, CePdAl (from the Materials Project, space group Pmmn, with 42 atoms in its primitive cell), went uncalculated, so the energy above the hull may be too low."]}, "run_times": {"this_property": ["Our DFT code, r²SCAN single point with Bader charges (12 atoms, 500 k-points, spin-polarised): 50 s on 16 vCPUs (AMD EPYC)."]}}